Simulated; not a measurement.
{"series": "Core levels of the products of the adsorption of HF on hydroxylated (0001) faces of semiconductors", "what_changes": "the compound", "about": "These values are gathered from the members' own records, and the series may have further members that aren't given here. A pair of members is compared in the methods that have both. The methods disagree on it if two put it in opposite orders, each by more than any stated margin, and it's otherwise too close to tell if one is within that margin. Signs are counted likewise. A percentage is null where the mean size is within the margin. Agreement between methods doesn't show that they're right.", "quantities": [{"quantity": "F 1s binding energy from the clean face's vacuum level, in eV", "methods_and_checks": ["Plane-wave PAW DFT in VASP 6.6.1, as the difference of total energies with and without a core hole, corrected on a surface for the hole's periodic images. Each functional takes the same structure, which r²SCAN+rVV10 in our DFT code relaxed, mostly from a learned potential's proposal. Each element's binding energies are tied to one measured line, so the functionals' agreement on their size shows little, and it's their changes between members that test them. The runs have a frozen core, and on our test molecules r²SCAN's 2p shifts of Al, Si, P and S were on average 6 to 7% larger than all-electron PySCF's, by up to 0.6 eV, and some metals' were off by as large a share or more. A small shift whose initial- and final-state parts nearly cancel can be off by a larger one. A member with unlike atoms of an element gives the sort that its note names. Unless the quantity names an element, that atom can be of another element from one member to the next, as the one that binds comes first. Outside metals each face has its own zero, its vacuum level, so a change of binding energy between faces includes that of their potentials, and spectra wouldn't show it as it stands. Members can differ in their site and coverage, and their own records have the known errors."], "members": [{"member": "AlN(0001), with OH on three in four of the top Al atoms and H₂O on the rest", "note": "1s of F (which has no bond to the surface); its own record has a doubt; its sort is unchecked against measurements", "r²SCAN": 689.23, "HSE06": 689.12, "PBEsol": 689.3}, {"member": "hydroxylated wurtzite ZnO(0001), with 5.6 bridging OH per nm²", "note": "1s of F, bonded to Zn of the surface; its own record has a doubt; its sort is unchecked against measurements", "r²SCAN": 686.86, "HSE06": 686.73, "PBEsol": 686.95}], "agreement": {"margin": 0.1, "all methods": {"on_each_member's_sign": {"agree": 2, "disagree": 0}, "on_each_pair's_order": {"agree": 1, "disagree": 0}}, "HSE06 against r²SCAN": {"on_each_member's_sign": {"agree": 2, "disagree": 0}, "on_each_pair's_order": {"agree": 1, "disagree": 0}, "mean_difference": -0.12, "mean_absolute_difference_as_percent_of_the_mean_size": 0.0, "mean_absolute_difference_in_changes_between_members_as_percent_of_their_mean_size": 0.8}, "PBEsol against r²SCAN": {"on_each_member's_sign": {"agree": 2, "disagree": 0}, "on_each_pair's_order": {"agree": 1, "disagree": 0}, "mean_difference": 0.08, "mean_absolute_difference_as_percent_of_the_mean_size": 0.0, "mean_absolute_difference_in_changes_between_members_as_percent_of_their_mean_size": 0.8}}}, {"quantity": "shift from free HF's F bonded to H, in eV", "methods_and_checks": ["Plane-wave PAW DFT in VASP 6.6.1, as the difference of total energies with and without a core hole, corrected on a surface for the hole's periodic images. Each functional takes the same structure, which r²SCAN+rVV10 in our DFT code relaxed, mostly from a learned potential's proposal. Each element's binding energies are tied to one measured line, so the functionals' agreement on their size shows little, and it's their changes between members that test them. The runs have a frozen core, and on our test molecules r²SCAN's 2p shifts of Al, Si, P and S were on average 6 to 7% larger than all-electron PySCF's, by up to 0.6 eV, and some metals' were off by as large a share or more. A small shift whose initial- and final-state parts nearly cancel can be off by a larger one. A member with unlike atoms of an element gives the sort that its note names. Unless the quantity names an element, that atom can be of another element from one member to the next, as the one that binds comes first. Outside metals each face has its own zero, its vacuum level, so a change of binding energy between faces includes that of their potentials, and spectra wouldn't show it as it stands. Members can differ in their site and coverage, and their own records have the known errors."], "members": [{"member": "AlN(0001), with OH on three in four of the top Al atoms and H₂O on the rest", "note": "1s of F (which has no bond to the surface); counted from free HF's F bonded to H; its own record has a doubt; its sort is unchecked against measurements", "r²SCAN": -5.08, "HSE06": -5.19, "PBEsol": -5.01}, {"member": "hydroxylated wurtzite ZnO(0001), with 5.6 bridging OH per nm²", "note": "1s of F, bonded to Zn of the surface; counted from free HF's F bonded to H; its own record has a doubt; its sort is unchecked against measurements", "r²SCAN": -7.45, "HSE06": -7.58, "PBEsol": -7.36}], "agreement": {"margin": 0.1, "all methods": {"on_each_member's_sign": {"agree": 2, "disagree": 0}, "on_each_pair's_order": {"agree": 1, "disagree": 0}}, "HSE06 against r²SCAN": {"on_each_member's_sign": {"agree": 2, "disagree": 0}, "on_each_pair's_order": {"agree": 1, "disagree": 0}, "mean_difference": -0.12, "mean_absolute_difference_as_percent_of_the_mean_size": 1.9, "mean_absolute_difference_in_changes_between_members_as_percent_of_their_mean_size": 0.8}, "PBEsol against r²SCAN": {"on_each_member's_sign": {"agree": 2, "disagree": 0}, "on_each_pair's_order": {"agree": 1, "disagree": 0}, "mean_difference": 0.08, "mean_absolute_difference_as_percent_of_the_mean_size": 1.3, "mean_absolute_difference_in_changes_between_members_as_percent_of_their_mean_size": 0.8}}}]}